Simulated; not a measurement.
{"series": "The asymmetric 46.8° boundary (1 -12 8)/(14 -3 2) (Σ19) in cubic conductors", "what_changes": "the conductor", "about": "These values are gathered from the members' own records, and the series may have further members that aren't given here. A pair of members is compared in the methods that have both. The methods disagree on it if two put it in opposite orders, each by more than any stated margin, and it's otherwise too close to tell if one is within that margin. Signs are counted likewise. A percentage is null where the mean size is within the margin. Agreement between methods doesn't show that they're right.", "quantities": [{"quantity": "the specific resistance at 300 K, in fΩ m²", "methods_and_checks": [{"for": ["Cu (fcc)", "Ir (fcc)", "Mo (bcc)", "Rh (fcc)"], "about": "Plane-wave DFT, of one flat boundary in a small repeat, which r²SCAN relaxed from learned potentials' proposals. A resistance is from the Landauer transmission, and leaves out the perfect crystals' ballistic one. This method missed its lab check. As a share of what measured polycrystals show for each boundary crossed, which is itself uncertain by up to twofold, the median resistance of three to five clean general boundaries was about 110% in Al, 30% in Cu and 30% in Ni. Against less certain measurements it was about 110% in Ag, 50% in Au and 90% in Mo. In Zn the search gave too few boundaries to compare. Earlier studies by this method missed too, as real boundaries in bulk metals resisted more than the calculated ones. These energies haven't been compared with measurements."}, {"for": ["Al3Sc (L12)", "CoSi2 (fluorite)", "NiAl (CsCl type)"], "about": "Plane-wave DFT, of one flat boundary in a small repeat, which r²SCAN relaxed from learned potentials' proposals. A resistance is from the Landauer transmission, and leaves out the perfect crystals' ballistic one. We found no usable measurement of the resistance of a boundary or fault in such a compound. On elemental metals' clean boundaries this method missed its lab check, as in earlier studies, since real polycrystals resisted up to several times as much. These energies haven't been compared with measurements."}], "members": [{"member": "Cu (fcc)", "r²SCAN": 0.124, "PBEsol": 0.124, "LAK": 0.128}, {"member": "Al3Sc (L12)", "r²SCAN": 1.71, "PBEsol": 1.69, "LAK": 1.73}, {"member": "CoSi2 (fluorite)", "note": "Fewer than two of the independent searches ended on a form that r²SCAN puts within 0.03 J/m² of this one, so a lower one may well exist. Atoms in the middle between the two boundaries lie up to 0.2 Å from the crystal's sites, so the junction is strained where it meets the perfect crystals, and a longer cell may give other values. In r²SCAN and PBEsol: a crystal's potential in the slab strays from its bulk's by over 0.15 eV somewhere, so the slab may be too short.", "r²SCAN": 1.91, "PBEsol": 1.81, "LAK": 2.0}, {"member": "Ir (fcc)", "r²SCAN": 0.51, "PBEsol": 0.501, "LAK": 0.532, "PBEsol+SOC": 0.542}, {"member": "Mo (bcc)", "r²SCAN": 0.949, "PBEsol": 0.909, "LAK": 1.0}, {"member": "NiAl (CsCl type)", "note": "In r²SCAN another form, within 0.04 J/m² of this one, resists 10% less.", "r²SCAN": 0.775, "PBEsol": 0.743, "LAK": 0.82}, {"member": "Rh (fcc)", "r²SCAN": 0.329, "PBEsol": 0.338, "LAK": 0.317}], "agreement": {"margin": 0.06, "all methods": {"on_each_member's_sign": {"agree": 7, "disagree": 0}, "on_each_pair's_order": {"agree": 21, "disagree": 0}}, "PBEsol against r²SCAN": {"on_each_member's_sign": {"agree": 7, "disagree": 0}, "on_each_pair's_order": {"agree": 21, "disagree": 0}, "mean_difference": -0.0274, "mean_absolute_difference_as_percent_of_the_mean_size": 3.3, "mean_absolute_difference_in_changes_between_members_as_percent_of_their_mean_size": 5.0}, "LAK against r²SCAN": {"on_each_member's_sign": {"agree": 7, "disagree": 0}, "on_each_pair's_order": {"agree": 21, "disagree": 0}, "mean_difference": 0.0314, "mean_absolute_difference_as_percent_of_the_mean_size": 3.9, "mean_absolute_difference_in_changes_between_members_as_percent_of_their_mean_size": 5.0}}}, {"quantity": "the energy, in J/m²", "methods_and_checks": [{"for": ["Cu (fcc)", "Ir (fcc)", "Mo (bcc)", "Rh (fcc)"], "about": "Plane-wave DFT, of one flat boundary in a small repeat, which r²SCAN relaxed from learned potentials' proposals. A resistance is from the Landauer transmission, and leaves out the perfect crystals' ballistic one. This method missed its lab check. As a share of what measured polycrystals show for each boundary crossed, which is itself uncertain by up to twofold, the median resistance of three to five clean general boundaries was about 110% in Al, 30% in Cu and 30% in Ni. Against less certain measurements it was about 110% in Ag, 50% in Au and 90% in Mo. In Zn the search gave too few boundaries to compare. Earlier studies by this method missed too, as real boundaries in bulk metals resisted more than the calculated ones. These energies haven't been compared with measurements."}, {"for": ["Al3Sc (L12)", "CoSi2 (fluorite)", "NiAl (CsCl type)"], "about": "Plane-wave DFT, of one flat boundary in a small repeat, which r²SCAN relaxed from learned potentials' proposals. A resistance is from the Landauer transmission, and leaves out the perfect crystals' ballistic one. We found no usable measurement of the resistance of a boundary or fault in such a compound. On elemental metals' clean boundaries this method missed its lab check, as in earlier studies, since real polycrystals resisted up to several times as much. These energies haven't been compared with measurements."}], "members": [{"member": "Cu (fcc)", "r²SCAN": 0.75, "PBEsol": 0.78, "RPBE": 0.61}, {"member": "Al3Sc (L12)", "r²SCAN": 1.04, "PBEsol": 1.0, "RPBE": 0.87}, {"member": "CoSi2 (fluorite)", "note": "Fewer than two of the independent searches ended on a form that r²SCAN puts within 0.03 J/m² of this one, so a lower one may well exist. Atoms in the middle between the two boundaries lie up to 0.2 Å from the crystal's sites, so the junction is strained where it meets the perfect crystals, and a longer cell may give other values. In r²SCAN and PBEsol: a crystal's potential in the slab strays from its bulk's by over 0.15 eV somewhere, so the slab may be too short.", "r²SCAN": 1.48, "PBEsol": 1.36, "RPBE": 1.18}, {"member": "Ir (fcc)", "r²SCAN": 1.69, "PBEsol": 1.82, "RPBE": 1.54}, {"member": "Mo (bcc)", "r²SCAN": 2.3, "PBEsol": 2.24, "RPBE": 2.06}, {"member": "NiAl (CsCl type)", "note": "In r²SCAN another form, within 0.04 J/m² of this one, resists 10% less.", "r²SCAN": 1.4, "PBEsol": 1.3, "RPBE": 1.15}, {"member": "Rh (fcc)", "r²SCAN": 1.38, "PBEsol": 1.51, "RPBE": 1.24}], "agreement": {"margin": 0.03, "all methods": {"on_each_member's_sign": {"agree": 7, "disagree": 0}, "on_each_pair's_order": {"agree": 18, "disagree": 1, "too_close_to_tell": 2}}, "PBEsol against r²SCAN": {"on_each_member's_sign": {"agree": 7, "disagree": 0}, "on_each_pair's_order": {"agree": 19, "disagree": 1, "too_close_to_tell": 1}, "mean_difference": -0.00429, "mean_absolute_difference_as_percent_of_the_mean_size": 6.1, "mean_absolute_difference_in_changes_between_members_as_percent_of_their_mean_size": 21.5}, "RPBE against r²SCAN": {"on_each_member's_sign": {"agree": 7, "disagree": 0}, "on_each_pair's_order": {"agree": 18, "disagree": 1, "too_close_to_tell": 2}, "mean_difference": -0.199, "mean_absolute_difference_as_percent_of_the_mean_size": 13.8, "mean_absolute_difference_in_changes_between_members_as_percent_of_their_mean_size": 13.1}}}]}